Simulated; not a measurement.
{"formula": "Ba2Au6InGe", "space_group": "C2/m", "property": "optical response and colour of a metal", "method": {"name": "r²SCAN", "program": "dft", "known_error": "In our tests on 21 metals, its reflectance near 633 nm missed the measured one by 4 percentage points in the median, but by 19 to 28 in copper, TiN and AuAl₂, and in an earlier test by 38 in VN."}, "notes": ["The spectrum is that of independent particles, without local fields or spin–orbit coupling. The free electrons' damping isn't calculated, but taken as 0.1 eV. The transitions between bands are smeared by 0.1 eV, and their lifetimes, which would smooth peaks and dips, are left out.", "A reflectance is a flat surface's at normal incidence, and the colour is that of its mirror reflection in daylight. They and ε are means over polarisations. The film is free-standing and has that mean ε, and the sunlight is AM1.5G. The sphere is far smaller than the wavelength, and a value for a range is a mean over photon energy.", "r²SCAN puts the filled d bands of Au too high, so any transitions from them begin too low, in a true metal by some tenths of an eV.", "The lowest plasmon is taken as the first energy at which ε₁ rises through zero with an ε₂ under 2, or under 5 if that zero is sharp. The strongest peak of energy loss can lie far higher. Over 8 eV ε₁ often grazes zero, so the plasmon can be many eV wide, and another zero could have counted. Its energy hasn't been tested against measurement."], "values": {"unscreened_plasma_energy_of_free_electrons_eV": 3.72, "least_unscreened_plasma_energy_over_polarisations_eV": 2.77, "polarisation_of_plasmon_and_onset": "in the direction in which the crystal conducts best", "lowest_plasmon_eV": 9.22, "interband_onset_eV": null, "reflectance_percent": {"450 nm": 58, "550 nm": 59, "633 nm": 62, "650 nm": 64}, "permittivity_at_633_nm": {"ε1": -7.8, "ε2": 14}, "interband_ε2": {"0.5 eV": 74, "0.75 eV": 51, "1 eV": 40, "1.25 eV": 30, "1.5 eV": 21, "2 eV": 13, "3 eV": 6.0, "5 eV": 4.7}, "plasmonic_quality_−ε1/ε2_at_633_nm": 0.57, "colour_CIELAB": {"L*": 81, "a*": 1, "b*": 2, "C*": 2}, "sunlight_absorbed_by_an_opaque_piece_percent": 35, "daylight_through_a_10_nm_film_percent": 33, "width_of_hyperbolic_range_eV": 0.0, "absorption_of_a_small_sphere_in_water_um2_per_um3": {"400 to 700 nm": 27, "700 to 1350 nm": 4.7}, "mean_interband_ε2_from_800_to_2500_nm": 41}, "structure": {"cell": {"a": 12.708, "b": 6.111, "c": 8.68, "beta": 129.83}, "sites": [["Ba", "4i", 0.2501, 0, 0.7986], ["Au", "4i", 0.2509, 0, 0.38], ["Au", "8j", 0.0215, 0.2549, 0.278], ["In", "2a", 0, 0, 0], ["Ge", "2d", 0, 0.5, 0.5]], "relaxed_in": "r²SCAN", "starting_structure": "a calculated one from the Alexandria database"}, "ground_state": {"method": "r²SCAN", "program": "dft", "energy_above_hull_meV_per_atom": 87, "magnetic_order": "none"}, "notes_on_the_results": {"notes": ["The free electrons' plasma energy is 3.72 eV (4.6 along c, 3.5 along b and 2.8 perpendicular to the bc plane). The plasmon is given for light polarised in the direction in which the crystal conducts best. That polarisation's ε₁ first rises through zero at 4.26 eV, but with an ε₂ of 4.0 that is too damped to count as a plasmon. With such a loss a zero counts only if its width is under a fifth of its energy, and this one's width is 3.67 eV. The lowest zero that is sharp, or has little loss, is the plasmon at 9.22 eV.", "For light polarised in the direction in which the crystal conducts best, the ε₂ of the transitions between bands is already over 1 at 0.3 eV, the lowest energy that is looked at, so no onset is given. A clear window, in which it stays under 1 just above the plasmon, is looked for only where the plasmon lies under 5 eV.", "At 633 nm, depending on the polarisation, the reflectance runs from 59 to 67%, a contrast of 8 points.", "The absorption of a small sphere of it in water has no strong, clear peak between 0.5 and 5 eV, but rises to 78 μm² per μm³ by 5 eV. The sphere's plasmon needs ε₁ near −3.5 and a small ε₂.", "From 4.21 eV to 5.59 eV, ε₁ is negative for one polarisation and positive for another, and that is the widest of several such stretches. But to count as hyperbolic it has to be larger in size than ε₂ in both, and no such range is 0.05 eV wide. Within that stretch it comes nearest at 4.64 eV, where ε is −0.77 + 5.1i along b and 0.45 + 4.6i at 12° from c."]}, "run_times": {"this_property": ["r²SCAN single point with independent-particle optics (10 atoms, 245 k-points, 165 bands, k·p interpolation between the k-points): 69 s on 16 vCPUs (Intel Xeon)."]}}